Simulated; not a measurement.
{"formula": "YCo3Ni2", "space_group": "P6/mmm", "property": "magnetic moments under pressure", "method": {"name": "r²SCAN, from cells of slightly less and more volume with the shape and atoms relaxed, at 0 K", "program": "dft", "known_error": "In our tests of r²SCAN on three strongly magnetic metals, the net moment's fall with pressure was within 12% of the measured one in two of them, but three times too small in YFe₂, and in 29 crystals whose d ln m/d ln V was 1 or more, another meta-GGA found no magnetic order in half, and typically differed by a factor of two in the rest."}, "notes": ["The remaining notes are on the crystal's structure and ground state.", "r²SCAN puts the magnetic metals Cr, Fe and Co too low in energy beside many of their compounds, so one that has been made can seem unstable, most of all where that element is among its competing phases.", "r²SCAN can give a metal moments that are too large, or that the real one lacks, and can choose the wrong order."], "caution": "Some of these results are doubtful; see the notes after them.", "structure": {"cell": {"a": 4.862, "c": 3.995}, "sites": [["Y", "1a", 0, 0, 0], ["Co", "3g", 0.5, 0, 0.5], ["Ni", "2c", "1/3", "2/3", 0]], "relaxed_in": "r²SCAN", "starting_structure": "a calculated one from the Materials Project"}, "values": {"log_moment_slope_with_log_volume": 0.78, "hydrostatic_bulk_modulus_GPa": 137}, "ground_state": {"method": "r²SCAN", "program": "dft", "energy_above_hull_meV_per_atom": 49, "magnetic_order": "ferromagnetic"}, "notes_on_the_results": {"notes": ["With 2% less and more volume (steps of 0.02 in ln V), and the shape and atoms relaxed, in the same magnetic order, the pressure changes by +2.76 and −2.72 GPa, which is a bulk modulus of 137 GPa. Each 1% of volume changes a by 0.37% and c by 0.26%.", "The integral of the spin density's size, which is 1.33 μB per atom, changes by −1.73% when squeezed and by +1.38% when stretched, so d ln m/d ln V is 0.78. The net moment changes by −0.128 and +0.088 μB per formula unit.", "Its elastic constants didn't settle whether the structure is mechanically stable, and these results are for it with its symmetry kept."]}, "run_times": {"this_property": ["r²SCAN relaxation in a fixed cell, 5 runs (6 atoms, 1,300 k-points, spin-polarised, 1 step): 11 to 15 s each on 16 vCPUs, summing to 63 s."]}}